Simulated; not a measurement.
{"formula": "GaTeI", "space_group": "P2_1/c", "property": "orbital make-up of the electronic states", "method": {"name": "r²SCAN+rVV10, with Löwdin's projections of the states", "program": "our DFT code", "known_error": "In our tests on 61 crystals, our DFT code and VASP agreed within 0.05 eV on a centre and 1 point on a share nine times in ten, but another choice of orbitals often changes a share by 10 to 60% of itself, and typically moves a centre by 0.1 eV, or by 0.3 for an early metal's d and 0.7 for a metal's p."}, "notes": ["Our DFT code projects the states on free atoms' orbitals, made orthogonal by Löwdin's method, and our own script averages over energy, so counts and shares are approximate.", "A shell's centre is the mean energy of the middle 80% of its filled states, over all its element's atoms, and its marks are the means around their 10% and 90% points. Its count includes its share of the bonds, so a formally empty shell has one too.", "Energies are from the valence-band top, and states are counted down to −17 eV. A shell may have gaps between its marks, so its centre is a mean and needn't be a level. Weight in a distant band can pull a mark far out, and the centre too.", "The shares of the highest filled and the lowest empty state are means over any states that are degenerate with them. Those within 0.3 eV can differ, since a flatter band nearby can outweigh that state.", "The rest of the states lies in shells that aren't named, such as most elements' outer s, or in no orbital, as between the atoms.", "These states are calculated without spin–orbit coupling, which would split I 5p and Te 5p.", "The remaining notes are on the crystal's structure and ground state.", "The gap in r²SCAN+rVV10 is typically 20 to 30% too narrow, by our tests.", "With spin–orbit coupling a gap in r²SCAN+rVV10 is usually too narrow, so it needn't be nearer the real one than the gap without."], "structure": {"cell": {"a": 8.126, "b": 7.304, "c": 7.956, "beta": 117.01}, "sites": [["Ga", "4e", 0.0437, 0.1967, 0.4042], ["Te", "4e", 0.1656, 0.6442, 0.921], ["I", "4e", 0.3385, 0.1247, 0.1026]], "relaxed_in": "r²SCAN+rVV10", "starting_structure": "a calculated one, made by putting other elements into a structure from the Materials Project or the Crystallography Open Database and relaxing it with the learned potential PET-OMat"}, "values": {"filled_shells": {"Ga 4s": {"electrons_per_atom": 1.1, "centre_eV": -6.5, "lower_mark_eV": -11.9, "upper_mark_eV": -3.7}, "Ga 4p": {"electrons_per_atom": 1.8, "centre_eV": null, "lower_mark_eV": null, "upper_mark_eV": -1.1}, "Te 5s": {"electrons_per_atom": 1.7, "centre_eV": -10.48, "lower_mark_eV": -11.8, "upper_mark_eV": -5.2}, "Te 5p": {"electrons_per_atom": 4.1, "centre_eV": -2.17, "lower_mark_eV": null, "upper_mark_eV": -0.5}, "I 5p": {"electrons_per_atom": 5.2, "centre_eV": -1.58, "lower_mark_eV": -3.7, "upper_mark_eV": -0.4}}, "shares_within_0.3_eV_of_the_valence_band_top_percent": {"I 5p": 54, "Te 5p": 39, "Ga 4p": 4, "Ga 4s": 1, "Te 5s": 1, "the rest": 1}, "shares_within_0.3_eV_of_the_conduction_band_bottom_percent": {"Te 5p": 35, "Ga 4s": 33, "I 5p": 15, "Ga 4p": 10, "Te 5s": 1, "the rest": 6}, "shares_of_the_highest_filled_state_percent": {"Te 5p": 49, "I 5p": 46, "Ga 4p": 3, "the rest": 1}, "shares_of_the_lowest_empty_state_percent": {"Te 5p": 45, "Ga 4s": 34, "I 5p": 9, "Ga 4p": 6, "Te 5s": 2, "the rest": 5}}, "ground_state": {"method": "r²SCAN+rVV10", "program": "our DFT code", "energy_above_hull_meV_per_atom": 0, "magnetic_order": "none"}, "notes_on_the_results": {"notes": ["Part of Ga 4p lies far down, among the s bands, which pull its lower mark down to −11.5 eV, and can pull its centre too, which comes out at −4.49 eV, so neither is given as a value.", "Part of Te 5p lies far down, among the s bands, which pull its lower mark down to −5.4 eV, so that isn't given as a value."]}, "run_times": {"this_property": ["Our DFT code, r²SCAN+rVV10 single point with density of states (12 atoms, 4×4×4 k-mesh, 8×8×8 k-mesh for the density of states): 94 s on 16 vCPUs (Intel Xeon)."]}}